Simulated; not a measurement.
{"formula": "Sr7CaCo4Fe4O24", "space_group": "R3m", "property": "orbital make-up of the electronic states", "method": {"name": "r²SCAN+U (U = 2.3 eV on Co and 2.5 eV on Fe), with Löwdin's projections of the states", "program": "our DFT code", "known_error": "In our tests on eleven compounds of Cr to Ni, VASP's U, which acts on other orbitals than our DFT code's, gave the d states 1 to 9 points more of the valence edge, in one made the lowest empty state another band's, and moved the d states' centre up by up to 0.4 eV and the anion's p down by up to 0.6 in the five where those were compared, while another choice of orbitals often changes a share by 10 to 60% of itself."}, "notes": ["Our DFT code projects the states on free atoms' orbitals, made orthogonal by Löwdin's method, and our own script averages over energy, so counts and shares are approximate.", "A shell's centre is the mean energy of the middle 80% of its filled states, over all its element's atoms, and its marks are the means around their 10% and 90% points. Its count includes its share of the bonds, so a formally empty shell has one too.", "What a shell has below the lowest energy that is counted, as in the 2s bands of N, O and F, is left out, so its count can be short.", "Energies are from the Fermi level, and states are counted down to −12 eV. A shell may have gaps between its marks, so its centre is a mean and needn't be a level. Weight in a distant band can pull a mark far out, and the centre too.", "The U lowers the filled states of the shell that it acts on and raises the empty ones, so these figures depend on its size.", "Densities of states are of both spins, and are converged to about 5%, except beside narrow peaks and in dips. Those at the Fermi level are averaged over about 0.1 eV, so beside a steep edge they take in its tail.", "The rest of the states lies in shells that aren't named, such as most elements' outer s, or in no orbital, as between the atoms. Most metals' empty p shells aren't projected on, so their neighbours' counts and shares take in part of that weight.", "The empty d shells of Sr and Ca are projected on for the shares, and not for the counts.", "The d shells of Sr and Ca are wide enough to take in part of the neighbours' states, so their weight at the Fermi level can be too high.", "The remaining notes are on the crystal's structure and ground state.", "r²SCAN+U can choose the wrong magnetic order, or give one to a crystal that really has none."], "caution": "The crystal's structure or ground state is in some doubt; see the notes after the results.", "values": {"filled_shells": {"Co 3d": {"electrons_per_atom": 6.7, "centre_eV": -5.23, "lower_mark_eV": -7.2, "upper_mark_eV": -1.6}, "Fe 3d": {"electrons_per_atom": 5.6, "centre_eV": -6.02, "lower_mark_eV": -7.4, "upper_mark_eV": -2.3}, "O 2p": {"electrons_per_atom": 5.1, "centre_eV": -2.6, "lower_mark_eV": -5.7, "upper_mark_eV": -0.8}}, "states_at_the_fermi_level_per_eV_per_atom": 0.13, "mean_states_per_eV_per_atom_in_ranges_from_the_fermi_level": {"−1.5 to 0 eV": 0.71, "−0.3 to 0 eV": 0.24, "0 to 0.3 eV": 0.1, "0 to 1.5 eV": 0.25}, "shares_at_the_fermi_level_percent": {"O 2p": 78, "Co 3d": 9, "Fe 3d": 8, "the rest": 4}, "states_at_the_fermi_level_per_eV_per_atom_of_its_element": {"Sr 4d": 0.003, "Ca 3d": 0.002, "Co 3d": 0.12, "Fe 3d": 0.1, "O 2p": 0.17}}, "structure": {"cell": {"a": 10.824, "c": 13.272}, "sites": [["Sr", "3a", 0, 0, 0], ["Sr", "9b", 0.1679, 0.8321, 0.3357], ["Sr", "9b", 0.1653, 0.8347, 0.8345], ["Ca", "3a", 0, 0, 0.5067], ["Co", "3a", 0, 0, 0.7512], ["Co", "9b", 0.1663, 0.8337, 0.5849], ["Fe", "3a", 0, 0, 0.2527], ["Fe", "9b", 0.1673, 0.8327, 0.0855], ["O", "9b", 0.0839, 0.9161, 0.1688], ["O", "9b", 0.0817, 0.9183, 0.6673], ["O", "9b", 0.2503, 0.7497, 0.5004], ["O", "9b", 0.2503, 0.7497, 0.003], ["O", "18c", 0.0002, 0.2469, 0.5017], ["O", "18c", 0.0833, 0.4162, 0.6687]], "relaxed_in": "r²SCAN+U (U = 2.3 eV on Co and 2.5 eV on Fe)", "starting_structure": "a calculated one from the Materials Project"}, "ground_state": {"method": "r²SCAN+U", "program": "our DFT code", "energy_above_hull_meV_per_atom": 55, "magnetic_order": "ferromagnetic", "kind_of_order_is_decided_in_this_method": false}, "notes_on_the_results": {"notes": ["Within 1.5 eV of the Fermi level the density of states, per eV and atom and averaged over about 0.1 eV, is highest (1.14) at −1.30 eV. It stays above half of that from −2.78 to −0.48 eV, which reaches beyond those 1.5 eV. Within 1.5 eV of the Fermi level it is lowest (0.10) at +0.15 eV.", "The remaining notes are on the crystal's structure and ground state.", "The search of magnetic orders also led to another form, with space group Cm and 11.21 Å³ per atom, which is 4 meV per atom lower.", "The magnetic order is undecided, since the lowest states are too close to rank with confidence.", "The Co and Fe ions lie on a symmetry axis and, by a rough count from the net moment, may have their d level partly filled, and no run started from a Jahn–Teller distortion that alternates from ion to ion. So r²SCAN+U could have missed a gap that needs such a distortion, or an order of the orbitals or charges.", "The electrons with a U may settle in several states, and this is the lowest that a search found in this cell.", "The crystal comes out as a metal with its U, which suits insulators: a U favours moments, and an order of charges or orbitals that would open a gap can be missed."]}, "run_times": {"this_property": ["Our DFT code, r²SCAN+U single point with density of states, 2 runs (40 atoms, 5×5×5 k-mesh, 9×9×9 k-mesh for the density of states, spin-polarised): 7.4 to 7.7 min each on 16 vCPUs (AMD EPYC).", "Of these, the runs added for the analysis of the shells (methods run: r²SCAN+U) used 2.1 vCPU-hours.", "Of these, the runs added for the analysis of the Fermi level (methods run: r²SCAN+U) used 2.0 vCPU-hours.", "A calculation may also rest on runs that weren't added for it."]}}